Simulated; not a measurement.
{"formula": "Sr5Ti2N6", "space_group": "C2/c", "property": "point defect", "of": {"defect": "La on Sr's site", "site": ["Sr", "8f", 0.1559, 0.3812, 0.7213]}, "method": {"name": "HSE06 supercell at one k-point, with the atoms held where r²SCAN left them after a search in PBEsol, and corrected for its size", "program": "VASP 6.6.1, with our DFT code for the band gap and the permittivities, and pydefect 0.10.1 for the correction"}, "notes": ["Only the nearest neighbours are listed, so longer bonds may be left out.", "The remaining notes are on the crystal's structure and ground state.", "The gap in r²SCAN is typically 20 to 30% too narrow, by our tests."], "caution": "Some of these results are doubtful; see the notes after them.", "values": {"host_band_gap_eV": 2.59, "stable_charges": [1, 0], "further_charges_may_be_stable": true, "transition_levels": [{"charges": "+1/0", "above_valence_band_eV": null, "below_conduction_band_eV": null}]}, "structure": {"cell": {"a": 10.581, "b": 6.826, "c": 13.593, "beta": 101.83}, "sites": [["Sr", "4e", 0, 0.1426, 0.25], ["Sr", "8f", 0.0402, 0.2371, 0.0012], ["Sr", "8f", 0.1559, 0.3812, 0.7213], ["Ti", "8f", 0.224, 0.3905, 0.4285], ["N", "8f", 0.0555, 0.4847, 0.3761], ["N", "8f", 0.1479, 0.0261, 0.6444], ["N", "8f", 0.2121, 0.1044, 0.4266]], "relaxed_in": "r²SCAN", "starting_structure": "a calculated one from the Materials Project"}, "ground_state": {"method": "r²SCAN", "program": "our DFT code", "energy_above_hull_meV_per_atom": 35, "magnetic_order": "none"}, "notes_on_the_results": {"notes": ["Charges from +1 to −1 were calculated, in a supercell of 78 atoms whose images lie 10.6 Å apart. There, at one mean-value k-point, away from Γ, VASP relaxed 13 defect structures with PBEsol, and then, with r²SCAN, the best at each charge that the defect held. A relaxation stops, often at its first step in the second functional, once it is predicted to gain under 4 meV more in the first or 8 meV in the second, and that gain is counted. One that runs out of steps may have up to 50 meV left. The size correction (after Kumagai and Oba) uses a static permittivity of 15.0 to 19.2 by axis. Of three sites it is on the one that is lowest at a charge of +1, by 0.10 and 0.13 eV in PBEsol. Its other charges were started only there, and on another site its levels may differ.", "VASP then ran HSE06 on three of the defect's structures and on the perfect cell, with the atoms held. Those are the states that were stable in r²SCAN or might become so, with any other spin that lay lowest in PBEsol but that neither of the two could hold, and the hybrid hasn't tested any other charge. The valence-band top is the perfect cell's highest level, moved by r²SCAN's step from its k-point to the true top, and the gap of 2.6 eV is HSE06's by our DFT code.", "As the Fermi level rises through the gap, the defect's charge goes from +1 to 0. (+1/0) isn't settled: at a charge of 0, the study in r²SCAN, with self-interaction taken out, traps its electron, and the hybrid binds it less than that study does, and by under 0.6 eV if at all, on a structure from that study. It isn't known whether the defect can turn negative.", "Counting from the valence-band top, the study from r²SCAN's energies, in the same gap, has (+1/0) at 2.23 eV. That study's energy at a charge of 0 isn't plain r²SCAN's, whose self-interaction tends to spread a carrier. The trapped electron's energy is taken from its orbital, as calculated in the same structure without that carrier.", "At a charge of +1, it has 5 N at 2.40 to 2.63 Å, where Sr had 5 N at 2.53 to 2.70 Å.", "With self-interaction taken out, the study in r²SCAN traps an electron 0.36 eV from the conduction-band bottom, at a charge of 0. Methods can differ by half an eV or more on such a carrier, even on one structure.", "Where La has a partly filled d or f shell, its levels are less sure, since its structures and spins come from semilocal functionals, and a hybrid too can misplace such a shell. At a charge of −1 the extra electrons spread widely from each of the search's usual starting structures that settled in PBEsol, whose conduction band lies too low. So four distorted starting structures were relaxed again at a k-point where that band lies 0.16 eV higher. None gave a settled structure with those electrons localised in the gap. A DX centre isn't ruled out.", "These further numbers aren't settled. A state at a charge of 0 isn't counted, since a carrier is bound less than in r²SCAN with its self-interaction taken out. If it is counted, then by HSE06's own states, at +1 and 0, (+1/0) lies 0.01 eV below the conduction-band bottom. At a charge of 0 another structure lies 0.02 eV lower, but there a carrier has a wide orbital, which in so small a cell gains too much by exchange with itself.", "No starting structure put a second electron into the first one's distortion, so a state with two may lie lower than any here, which would deepen its level or add one.", "HSE06 often makes so wide a gap too narrow, by a few tenths of an eV or, in the widest, by over 2 eV, so levels may lie further from one edge or both than is given, and one just inside the true gap may be missed.", "The remaining notes are on the crystal's structure and ground state.", "The crystal lies 35 meV per atom above another structure of this formula, one built by analogy with a form of Ba₅Ti₂N₆, in space group P-1."], "on_the_method": {"known_error": "Twenty donors' levels were 0.13 eV from measured ones on average, but the eight deeper than 0.1 eV were 0.3 off and the worst 1.2."}}, "run_times": {"this_property": ["Our DFT code, r²SCAN single point (26 atoms, 24 k-points): 22 s on 4 vCPUs (Intel Xeon).", "Our DFT code, HSE06 single point with band energies (26 atoms, 30 k-points, bands at 1 k-point): 3.3 min on 32 vCPUs (Intel Xeon).", "Our DFT code, r²SCAN single point with band energies (26 atoms, 42 k-points, bands at 4 k-points): 16 s on 16 vCPUs (Intel Xeon).", "Our DFT code, r²SCAN DFPT Γ-point phonons, permittivity and Born charges with their ground state (26 atoms, 32 k-points, further k-points of its own for the field's response): 3.8 min on 16 vCPUs (Intel Xeon).", "pydefect, finite-size charge corrections, 23 runs: 1 to 6 s each on 4 vCPUs, summing to 59 s.", "Its runs, timed or not, include those on the perfect crystal, and the semilocal search for the defect's structures."]}}